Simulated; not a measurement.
{"series": "the passivants of one O vacancy (at O100, a vacancy of O) in a stack of amorphous Al₂O₃ on bixbyite In₂O₃(001), by the passivant", "what_changes": "the passivant", "about": "These values are gathered from the members' own records, and the series may have further members that aren't given here. A pair of members is compared in the methods that have both. The methods disagree on it if two put it in opposite orders, each by more than any stated margin, and it's otherwise too close to tell if one is within that margin. Signs are counted likewise. A percentage is null where the mean size is within the margin. Agreement between methods doesn't show that they're right.", "quantities": [{"quantity": "the binding energy against the free atoms or radicals, in eV, with the Fermi level at mid-gap in bixbyite In₂O₃", "methods_and_checks": ["Plane-wave PAW DFT, with waves that fade out about a cutoff of 510 eV and end at 561, the one k-point (¼, ¼, ¼) and 0.01 eV of Gaussian smearing. The meta-GGA r²SCAN and the screened hybrid HSE06 each relaxed all the atoms, at a fixed lattice. The learned potential PET-MAD proposed the forms. Each defect is in its lowest held charge, and a group such as OH is whole unless a note says otherwise. A layer's band edges are calculated apart, in the same functional on a k-mesh, and lined up by the potential at its inner atoms. They are the bulk material's, and lack a thin layer's confinement, though a monolayer's are those of the lone sheet. A crystal's have r²SCAN's shift from spin–orbit coupling, which nothing else has, and a glass's lie in the tails of its bands. Against 10 measured activation energies of H₂'s reaction with dangling bonds and of the H's loss, with zero-point terms, HSE06 was 0.35 eV off on average (16% of their size). That missed our marks, but beat predicting no change between like cases. The others' mean misses were: HISS 0.36 eV (17%), r²SCAN 0.39 eV (18%). At the Si and Ge of a channel, its barriers counted from H₂ in the gas were on average 0.33 eV too low (21%), and its energies to free an H atom 0.48 eV too high (18%). Some of the measured barriers count from H₂ dissolved in the oxide, which could move that first error by 0.1 eV (6%) either way. Those are all in Si, SiGe, SiC or SiO₂, and no other material's, passivant's or step's energy was checked. r²SCAN's anharmonic X–H stretches were on average 2.6% from 12 measured ones, some of them on free surfaces. That failed our check, as it did no better between like cases than predicting no change. Against 10 measured levels of dangling bonds at Si and SiC under SiO₂, HSE06 was 0.58 eV off on average (28% of the gap). That failed our check, as it did no better between like cases than predicting no change. On Si its +1/0 levels were on average 0.31 eV too low (28%), and its 0/−1 levels 0.13 eV too high (12%). On SiC those of a C adatom over a second-layer C, which may not be the measured centre, were 2.01 eV too high (62%). Against 46 measured levels of main-group defects in bulk crystals, placed in the middle of such stacks' channels, HSE06 gave a value for 43, and was 0.13 eV off on average (7% of the gap). That missed our marks, but beat predicting no change between like cases. Against 24 measured levels of transition metals placed likewise, HSE06 was 0.18 eV off on average (13% of the gap). That passed our check. Against 9 measured levels in insulators, which are less surely assigned, HSE06 gave a value for 7, and was 0.54 eV off on average (8% of the insulator's calculated gap), mostly too low. That missed our marks, but beat predicting no change between like cases. Against 36 measured valence offsets at insulators, HSE06 was 0.73 eV off on average (36% of their size), mostly too low. That missed our marks, but beat predicting no change between like cases. HSE06's isotropic hyperfine couplings were a median of 22% from 9 measured ones. That missed our marks, but beat predicting no change between like cases. On amorphous Al₂O₃ on bixbyite In₂O₃(001): The disorder of so small a cell leaves a built-in field of about 0.5 V/nm in the film, in HSE06, which shifts its levels with depth."], "members": [{"member": "2 F", "note": "At mid-gap HSE06 has the charge +2 when bare, and 0 with the passivant. With the passivant: In charge 0 the atoms ended in different forms in HSE06 and r²SCAN, so part of their difference is one of structure.", "HSE06": 6.19, "HISS": 6.29, "r²SCAN": 7.51}, {"member": "2 H", "note": "At mid-gap HSE06 has the charge +2 when bare, and +4 with the passivant. In HSE06's charge +4 the passivant has left the vacancy's neighbours, and bonds only to O101 and O54. That charge's energies and levels are those of the open vacancy with the passivant beside it. In HSE06's charge +3 the passivant has left the vacancy's neighbours, and bonds only to O101 and O54. That charge's energies and levels are those of the open vacancy with the passivant beside it. With the passivant: In r²SCAN charge +4 lies 0.36 eV lower, by its relaxation alone, once the defect has moved to a site nearby, which isn't counted here.", "HSE06": 6.79, "HISS": 7.0}, {"member": "Cl", "note": "At mid-gap HSE06 has the charge +2 when bare, and +1 with the passivant.", "HSE06": 1.24, "HISS": 1.36, "r²SCAN": 1.87}, {"member": "F", "note": "At mid-gap HSE06 has the charge +2 when bare, and +1 with the passivant.", "HSE06": 4.22, "HISS": 4.36, "r²SCAN": 4.86}, {"member": "H", "note": "At mid-gap HSE06 has the charge +2 when bare, and +3 with the passivant. In HSE06's charge +3 the passivant has left the vacancy's neighbours, and bonds only to O117. That charge's energies and levels are those of the open vacancy with the passivant beside it. With the passivant: In charge +3 the atoms ended in different forms in HSE06 and r²SCAN, so part of their difference is one of structure.", "HSE06": 3.75, "HISS": 3.85, "r²SCAN": 3.42}, {"member": "N", "note": "At mid-gap HSE06 has the charge +2 when bare, and +5 with the passivant. In HSE06's charge +5 and +4 the passivated vacancy has moved or spread, by the test that the bare one has. Such a charge's energies and levels include that rearrangement. With the passivant: In HSE06 these atoms have left their sites in the clean stack, by up to 2.9 Å: in charge +5, N231, O117 and O206; in charge +4, N231 and O117; in charge +3 and +2, N231. The energies and levels of such a charge include that rearrangement. ", "HISS": 1.91, "r²SCAN": 1.87}]}, {"quantity": "the energy that passivation takes up, in eV, with atoms exchanged with their elements and the Fermi level at mid-gap in bixbyite In₂O₃"}, {"quantity": "the level +4/+3 with the passivant, in eV over the valence edge of bixbyite In₂O₃", "methods_and_checks": ["Plane-wave PAW DFT, with waves that fade out about a cutoff of 510 eV and end at 561, the one k-point (¼, ¼, ¼) and 0.01 eV of Gaussian smearing. The meta-GGA r²SCAN and the screened hybrid HSE06 each relaxed all the atoms, at a fixed lattice. The learned potential PET-MAD proposed the forms. Each defect is in its lowest held charge, and a group such as OH is whole unless a note says otherwise. A layer's band edges are calculated apart, in the same functional on a k-mesh, and lined up by the potential at its inner atoms. They are the bulk material's, and lack a thin layer's confinement, though a monolayer's are those of the lone sheet. A crystal's have r²SCAN's shift from spin–orbit coupling, which nothing else has, and a glass's lie in the tails of its bands. Against 10 measured activation energies of H₂'s reaction with dangling bonds and of the H's loss, with zero-point terms, HSE06 was 0.35 eV off on average (16% of their size). That missed our marks, but beat predicting no change between like cases. The others' mean misses were: HISS 0.36 eV (17%), r²SCAN 0.39 eV (18%). At the Si and Ge of a channel, its barriers counted from H₂ in the gas were on average 0.33 eV too low (21%), and its energies to free an H atom 0.48 eV too high (18%). Some of the measured barriers count from H₂ dissolved in the oxide, which could move that first error by 0.1 eV (6%) either way. Those are all in Si, SiGe, SiC or SiO₂, and no other material's, passivant's or step's energy was checked. r²SCAN's anharmonic X–H stretches were on average 2.6% from 12 measured ones, some of them on free surfaces. That failed our check, as it did no better between like cases than predicting no change. Against 10 measured levels of dangling bonds at Si and SiC under SiO₂, HSE06 was 0.58 eV off on average (28% of the gap). That failed our check, as it did no better between like cases than predicting no change. On Si its +1/0 levels were on average 0.31 eV too low (28%), and its 0/−1 levels 0.13 eV too high (12%). On SiC those of a C adatom over a second-layer C, which may not be the measured centre, were 2.01 eV too high (62%). Against 46 measured levels of main-group defects in bulk crystals, placed in the middle of such stacks' channels, HSE06 gave a value for 43, and was 0.13 eV off on average (7% of the gap). That missed our marks, but beat predicting no change between like cases. Against 24 measured levels of transition metals placed likewise, HSE06 was 0.18 eV off on average (13% of the gap). That passed our check. Against 9 measured levels in insulators, which are less surely assigned, HSE06 gave a value for 7, and was 0.54 eV off on average (8% of the insulator's calculated gap), mostly too low. That missed our marks, but beat predicting no change between like cases. Against 36 measured valence offsets at insulators, HSE06 was 0.73 eV off on average (36% of their size), mostly too low. That missed our marks, but beat predicting no change between like cases. HSE06's isotropic hyperfine couplings were a median of 22% from 9 measured ones. That missed our marks, but beat predicting no change between like cases. On amorphous Al₂O₃ on bixbyite In₂O₃(001): The disorder of so small a cell leaves a built-in field of about 0.5 V/nm in the film, in HSE06, which shifts its levels with depth."], "members": [{"member": "2 H", "note": "In HSE06 these two charges are never the lowest together. In HSE06's charge +4 the passivant has left the vacancy's neighbours, and bonds only to O101 and O54. That charge's energies and levels are those of the open vacancy with the passivant beside it. In HSE06's charge +3 the passivant has left the vacancy's neighbours, and bonds only to O101 and O54. That charge's energies and levels are those of the open vacancy with the passivant beside it. With the passivant: In r²SCAN charge +4 lies 0.36 eV lower, by its relaxation alone, once the defect has moved to a site nearby, which isn't counted here.", "HSE06": 2.56, "r²SCAN": 1.72}, {"member": "N", "note": "In HSE06 these two charges are never the lowest together. In HSE06's charge +5 and +4 the passivated vacancy has moved or spread, by the test that the bare one has. Such a charge's energies and levels include that rearrangement. With the passivant: In HSE06 these atoms have left their sites in the clean stack, by up to 2.9 Å: in charge +5, N231, O117 and O206; in charge +4, N231 and O117; in charge +3 and +2, N231. The energies and levels of such a charge include that rearrangement. ", "HSE06": 1.46, "HISS": 2.17, "TASK": -0.12, "r²SCAN": 0.71}]}, {"quantity": "the level +3/+2 with the passivant, in eV over the valence edge of bixbyite In₂O₃", "methods_and_checks": ["Plane-wave PAW DFT, with waves that fade out about a cutoff of 510 eV and end at 561, the one k-point (¼, ¼, ¼) and 0.01 eV of Gaussian smearing. The meta-GGA r²SCAN and the screened hybrid HSE06 each relaxed all the atoms, at a fixed lattice. The learned potential PET-MAD proposed the forms. Each defect is in its lowest held charge, and a group such as OH is whole unless a note says otherwise. A layer's band edges are calculated apart, in the same functional on a k-mesh, and lined up by the potential at its inner atoms. They are the bulk material's, and lack a thin layer's confinement, though a monolayer's are those of the lone sheet. A crystal's have r²SCAN's shift from spin–orbit coupling, which nothing else has, and a glass's lie in the tails of its bands. Against 10 measured activation energies of H₂'s reaction with dangling bonds and of the H's loss, with zero-point terms, HSE06 was 0.35 eV off on average (16% of their size). That missed our marks, but beat predicting no change between like cases. The others' mean misses were: HISS 0.36 eV (17%), r²SCAN 0.39 eV (18%). At the Si and Ge of a channel, its barriers counted from H₂ in the gas were on average 0.33 eV too low (21%), and its energies to free an H atom 0.48 eV too high (18%). Some of the measured barriers count from H₂ dissolved in the oxide, which could move that first error by 0.1 eV (6%) either way. Those are all in Si, SiGe, SiC or SiO₂, and no other material's, passivant's or step's energy was checked. r²SCAN's anharmonic X–H stretches were on average 2.6% from 12 measured ones, some of them on free surfaces. That failed our check, as it did no better between like cases than predicting no change. Against 10 measured levels of dangling bonds at Si and SiC under SiO₂, HSE06 was 0.58 eV off on average (28% of the gap). That failed our check, as it did no better between like cases than predicting no change. On Si its +1/0 levels were on average 0.31 eV too low (28%), and its 0/−1 levels 0.13 eV too high (12%). On SiC those of a C adatom over a second-layer C, which may not be the measured centre, were 2.01 eV too high (62%). Against 46 measured levels of main-group defects in bulk crystals, placed in the middle of such stacks' channels, HSE06 gave a value for 43, and was 0.13 eV off on average (7% of the gap). That missed our marks, but beat predicting no change between like cases. Against 24 measured levels of transition metals placed likewise, HSE06 was 0.18 eV off on average (13% of the gap). That passed our check. Against 9 measured levels in insulators, which are less surely assigned, HSE06 gave a value for 7, and was 0.54 eV off on average (8% of the insulator's calculated gap), mostly too low. That missed our marks, but beat predicting no change between like cases. Against 36 measured valence offsets at insulators, HSE06 was 0.73 eV off on average (36% of their size), mostly too low. That missed our marks, but beat predicting no change between like cases. HSE06's isotropic hyperfine couplings were a median of 22% from 9 measured ones. That missed our marks, but beat predicting no change between like cases. On amorphous Al₂O₃ on bixbyite In₂O₃(001): The disorder of so small a cell leaves a built-in field of about 0.5 V/nm in the film, in HSE06, which shifts its levels with depth."], "members": [{"member": "2 H", "note": "In HSE06 these two charges are never the lowest together. In HSE06's charge +4 the passivant has left the vacancy's neighbours, and bonds only to O101 and O54. That charge's energies and levels are those of the open vacancy with the passivant beside it. In HSE06's charge +3 the passivant has left the vacancy's neighbours, and bonds only to O101 and O54. That charge's energies and levels are those of the open vacancy with the passivant beside it. With the passivant: In r²SCAN charge +4 lies 0.36 eV lower, by its relaxation alone, once the defect has moved to a site nearby, which isn't counted here.", "HSE06": 1.6, "HISS": 1.88, "TASK": 0.39}, {"member": "N", "note": "In HSE06 these two charges are never the lowest together. In HSE06's charge +5 and +4 the passivated vacancy has moved or spread, by the test that the bare one has. Such a charge's energies and levels include that rearrangement. With the passivant: In HSE06 these atoms have left their sites in the clean stack, by up to 2.9 Å: in charge +5, N231, O117 and O206; in charge +4, N231 and O117; in charge +3 and +2, N231. The energies and levels of such a charge include that rearrangement. ", "HSE06": 1.37, "HISS": 1.94, "TASK": 0.97, "r²SCAN": 0.63}]}, {"quantity": "the level +2/0 with the passivant, in eV over the valence edge of bixbyite In₂O₃", "methods_and_checks": ["Plane-wave PAW DFT, with waves that fade out about a cutoff of 510 eV and end at 561, the one k-point (¼, ¼, ¼) and 0.01 eV of Gaussian smearing. The meta-GGA r²SCAN and the screened hybrid HSE06 each relaxed all the atoms, at a fixed lattice. The learned potential PET-MAD proposed the forms. Each defect is in its lowest held charge, and a group such as OH is whole unless a note says otherwise. A layer's band edges are calculated apart, in the same functional on a k-mesh, and lined up by the potential at its inner atoms. They are the bulk material's, and lack a thin layer's confinement, though a monolayer's are those of the lone sheet. A crystal's have r²SCAN's shift from spin–orbit coupling, which nothing else has, and a glass's lie in the tails of its bands. Against 10 measured activation energies of H₂'s reaction with dangling bonds and of the H's loss, with zero-point terms, HSE06 was 0.35 eV off on average (16% of their size). That missed our marks, but beat predicting no change between like cases. The others' mean misses were: HISS 0.36 eV (17%), r²SCAN 0.39 eV (18%). At the Si and Ge of a channel, its barriers counted from H₂ in the gas were on average 0.33 eV too low (21%), and its energies to free an H atom 0.48 eV too high (18%). Some of the measured barriers count from H₂ dissolved in the oxide, which could move that first error by 0.1 eV (6%) either way. Those are all in Si, SiGe, SiC or SiO₂, and no other material's, passivant's or step's energy was checked. r²SCAN's anharmonic X–H stretches were on average 2.6% from 12 measured ones, some of them on free surfaces. That failed our check, as it did no better between like cases than predicting no change. Against 10 measured levels of dangling bonds at Si and SiC under SiO₂, HSE06 was 0.58 eV off on average (28% of the gap). That failed our check, as it did no better between like cases than predicting no change. On Si its +1/0 levels were on average 0.31 eV too low (28%), and its 0/−1 levels 0.13 eV too high (12%). On SiC those of a C adatom over a second-layer C, which may not be the measured centre, were 2.01 eV too high (62%). Against 46 measured levels of main-group defects in bulk crystals, placed in the middle of such stacks' channels, HSE06 gave a value for 43, and was 0.13 eV off on average (7% of the gap). That missed our marks, but beat predicting no change between like cases. Against 24 measured levels of transition metals placed likewise, HSE06 was 0.18 eV off on average (13% of the gap). That passed our check. Against 9 measured levels in insulators, which are less surely assigned, HSE06 gave a value for 7, and was 0.54 eV off on average (8% of the insulator's calculated gap), mostly too low. That missed our marks, but beat predicting no change between like cases. Against 36 measured valence offsets at insulators, HSE06 was 0.73 eV off on average (36% of their size), mostly too low. That missed our marks, but beat predicting no change between like cases. HSE06's isotropic hyperfine couplings were a median of 22% from 9 measured ones. That missed our marks, but beat predicting no change between like cases. On amorphous Al₂O₃ on bixbyite In₂O₃(001): The disorder of so small a cell leaves a built-in field of about 0.5 V/nm in the film, in HSE06, which shifts its levels with depth."], "members": [{"member": "2 H", "note": "In HSE06's charge +4 the passivant has left the vacancy's neighbours, and bonds only to O101 and O54. That charge's energies and levels are those of the open vacancy with the passivant beside it. In HSE06's charge +3 the passivant has left the vacancy's neighbours, and bonds only to O101 and O54. That charge's energies and levels are those of the open vacancy with the passivant beside it. With the passivant: In r²SCAN charge +4 lies 0.36 eV lower, by its relaxation alone, once the defect has moved to a site nearby, which isn't counted here.", "HSE06": 3.4, "HISS": 4.01, "TASK": 2.62, "r²SCAN": 2.55}, {"member": "N", "note": "In HSE06's charge +5 and +4 the passivated vacancy has moved or spread, by the test that the bare one has. Such a charge's energies and levels include that rearrangement. With the passivant: In HSE06 these atoms have left their sites in the clean stack, by up to 2.9 Å: in charge +5, N231, O117 and O206; in charge +4, N231 and O117; in charge +3 and +2, N231. The energies and levels of such a charge include that rearrangement. ", "HSE06": 1.55, "HISS": 2.06, "TASK": 0.59, "r²SCAN": 0.65}], "agreement": {"margin": 0.05, "HISS against HSE06": {"on_each_member's_sign": {"agree": 2, "disagree": 0}, "on_each_pair's_order": {"agree": 1, "disagree": 0}, "mean_difference": 0.56, "mean_absolute_difference_as_percent_of_the_mean_size": 22.6, "mean_absolute_difference_in_changes_between_members_as_percent_of_their_mean_size": 5.4}, "TASK against HSE06": {"on_each_member's_sign": {"agree": 2, "disagree": 0}, "on_each_pair's_order": {"agree": 1, "disagree": 0}, "mean_difference": -0.87, "mean_absolute_difference_as_percent_of_the_mean_size": 35.2, "mean_absolute_difference_in_changes_between_members_as_percent_of_their_mean_size": 9.7}, "r²SCAN against HSE06": {"on_each_member's_sign": {"agree": 2, "disagree": 0}, "on_each_pair's_order": {"agree": 1, "disagree": 0}, "mean_difference": -0.875, "mean_absolute_difference_as_percent_of_the_mean_size": 35.4, "mean_absolute_difference_in_changes_between_members_as_percent_of_their_mean_size": 2.7}}}]}